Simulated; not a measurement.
{"formula": "Ga2O3", "space_group": "Pna2_1", "property": "second-order optical susceptibility", "method": {"name": "r²SCAN perturbation theory to third order, for the electrons at low frequency with the ions held", "program": "The DFT code, with our own scripts for the figures over directions", "known_error": "In our tests on 17 crystals with gaps over 1.5 eV in r²SCAN, a main entry was typically 15% from the one measured with infrared light and at worst 3 times it, in NaNO₂, and small entries were far rougher."}, "notes": ["The response has local fields but no excitons, and keeps r²SCAN's own gap, which is about 3.2 eV on its k-mesh, though a mesh can miss the band edges.", "d is half of χ⁽²⁾, in Voigt's notation with x, y and z along a, b and c. Symmetry, and Kleinman's at low frequency, gives the entries that aren't listed, and all change sign in the inverted crystal.", "A powder's d is Kurtz and Perry's root mean square over orientations, which ignores phase matching. The largest d is a size, without its sign.", "Miller's ratio is the powder's d over the cube of the mean linear susceptibility.", "The remaining notes are on the crystal's structure and ground state.", "The gap in r²SCAN is typically 20 to 30% too narrow, by our tests."], "caution": "The crystal's structure or ground state is in some doubt; see the notes after the results.", "values": {"powder_d_pm_per_V": 0.24, "largest_d_with_pump_and_harmonic_polarised_alike_pm_per_V": 0.41, "light_polarised_for_that_d": "along c", "d_pm_per_V": {"d33": 0.41, "d32": -0.24, "d31": -0.22}, "refractive_indices_for_light_polarised": {"along a": 1.985, "along b": 1.968, "along c": 1.959}, "miller_ratio_pm_per_V": 0.01}, "measured": ["Measured on Ga2O3 (Pna21): refractive index 1.94 (film, 185 nm, at 633 nm, spectroscopic ellipsometry).", "Measured on Ga2O3 (Pna21): refractive index 1.98 (film, 273 nm, at 633 nm, spectroscopic ellipsometry)."], "structure": {"cell": {"a": 5.043, "b": 8.671, "c": 9.285}, "sites": [["Ga", "4a", 0.1788, 0.0319, 0], ["Ga", "4a", 0.1785, 0.3483, 0.2023], ["Ga", "4a", 0.1875, 0.6617, 0.013], ["Ga", "4a", 0.1922, 0.3493, 0.7907], ["O", "4a", 0.021, 0.1675, 0.1422], ["O", "4a", 0.0221, 0.4881, 0.637], ["O", "4a", 0.0272, 0.8247, 0.1306], ["O", "4a", 0.1509, 0.0019, 0.4075], ["O", "4a", 0.1508, 0.6708, 0.375], ["O", "4a", 0.1536, 0.3409, 0.4018]], "relaxed_in": "r²SCAN", "starting_structure": "a calculated one from the Materials Cloud three-dimensional crystals database, as copied in the data set Massive Atomic Diversity"}, "ground_state": {"method": "r²SCAN", "program": "dft", "energy_above_hull_meV_per_atom": 16, "magnetic_order": "none"}, "notes_on_the_results": {"notes": ["The remaining notes are on the crystal's structure and ground state.", "The crystal lies 16 meV per atom above another structure of this formula, a measured one (COD 2004987) in space group C2/m."]}, "run_times": {"this_property": ["r²SCAN DFPT Raman tensors and χ⁽²⁾ with their ground state (40 atoms, 12 k-points, 112-point k-mesh for the density and further k-points of its own for the field's response): 9.4 min on 16 vCPUs (AMD EPYC)."]}}